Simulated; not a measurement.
{"formula": "PtTeSe4", "space_group": "C2/m", "property": "band gap", "method": {"name": "HSE06, without phonons or spin–orbit coupling, but for the values that name the coupling", "program": "dft", "known_error": "In our tests on nine compounds of Pd, Pt or Ir without moments, none an oxide, fluoride or chloride, HSE06 missed the measured gap by 0.3 eV on average, either way."}, "notes": ["HSE06's band edges were sought on its k-mesh, at points where the ground state's bands lie at or near their edges, and where its own levels pointed to a narrower gap. So a place that symmetry doesn't fix is usually taken from those bands, and is only rough.", "The change that spin–orbit coupling makes to the gap is from HSE06 made self-consistent with it.", "Coordinates of k are in the reciprocal axes of the conventional cell."], "values": {"band_gap_eV": 0.08, "gap_type": "indirect", "valence_top_at": "near k = (0.04, 0.24, 0.08)", "conduction_bottom_at": "zone-boundary point k = (0, 0, 0.5)", "least_direct_gap_eV": 0.74, "least_direct_gap_at": "near k = (0, 0.16, 0.5)", "band_gap_with_spin_orbit_eV": 0.11, "least_direct_gap_with_spin_orbit_eV": 0.76}, "structure": {"cell": {"a": 13.616, "b": 3.796, "c": 6.563, "beta": 118.84}, "sites": [["Pt", "2a", 0, 0, 0], ["Te", "2d", 0, 0.5, 0.5], ["Se", "4i", 0.1326, 0, 0.4358], ["Se", "4i", 0.3792, 0, 0.015]], "relaxed_in": "r²SCAN+rVV10", "starting_structure": "a calculated one from the Alexandria database"}, "ground_state": {"method": "r²SCAN+rVV10", "program": "dft", "energy_above_hull_meV_per_atom": 70, "band_gap_eV": 0.0, "band_gap_with_spin_orbit_eV": 0.0, "magnetic_order": "none"}, "run_times": {"this_property": ["HSE06 single point with band energies, 6 runs (6 atoms): from 16 s (80 k-points, bands at 9 k-points) to 24 s (108 k-points, bands at 10 k-points) on 16 vCPUs (AMD EPYC), summing to 1.9 min.", "HSE06 single point, 2 runs (6 atoms): 13 s (80 k-points) and 17 s (108 k-points) on 16 vCPUs (AMD EPYC).", "HSE06+SOC single point with band energies, 3 runs (6 atoms, 80 k-points): from 97 s (bands at 15 k-points) to 2.5 min (bands at 14 k-points) on 16 vCPUs (AMD EPYC), summing to 6.0 min.", "Together these used 2.3 vCPU-hours."]}}